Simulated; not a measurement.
{"material": "amorphous As₂₂Se₇₈", "family": "selector and phase-change alloys", "design": {"base": "Se", "second": "As", "second_percent": 22, "third": null, "third_percent": 0, "fourth": null, "fourth_percent": 0}, "nominal_atomic_percent": {"As": 22.0, "Se": 78.0}, "method": "One cell of this glass, which learned potentials quenched from the melt and DFT then relaxed. One cell's values scatter about the glass's. The melts were cooled under a load, which was chosen to bring six trial glasses near their measured densities. So fast a quench leaves more disorder than a real glass has, and the composition may really crystallise or unmix. VASP then calculated the cells in r²SCAN+rVV10 at one k-point, without spin. A cell counts as relaxed if no force is over 0.15 eV/Å. A learned potential proposes how the ions follow a strain or a field, and directions in which it slides are pinned. That can leave one cell's modulus a fifth too high. The moduli are Voigt's averages, an upper bound. Neighbours are counted within 0.4 Å of the sum of their covalent radii but not across four-membered rings, and their means are over the atoms. The mean bond length averages each kind of bond's median. The formation energy is from the elements' crystals and molecules, whose runs had their own cutoff and k-meshes, with no correction. The electrons' responses are plain r²SCAN's. The spectrum is of independent electrons on a finer mesh, with the empty bands raised by HSE06's shift. Tauc's line is fitted where α is 100,000 to 400,000 per cm. The index is at 1550 nm, from that spectrum alone. The index leaves out the defects' absorption, below the Tauc gap or under 0.25 eV in r²SCAN. A nearly gapless cell's index can be a fifth from the others'.", "check_against_measurements": {"summary": "Against measurements on chalcogenide films and glasses, this method's mean error, and its root-mean-square error in a change, were: density 3% low and 4% (32 cases, and 1 with no value); Young's modulus 14% low and 20% (32 cases); index 7% high and 11% (18 cases); dielectric constant κ 4% high and 24% (8 cases, and 2 with no value); Tauc gap 22% low and 29% (27 cases). Over amorphous materials of all sorts, they were 1% high and 2% for 50 bond lengths, and 1% high and 13% for 53 coordination numbers. Between like materials the Tauc gap did no better than predicting no change. There were too few cases to judge dielectric constant κ. No formation energy or thermal conductivity was compared.", "properties": {"density": {"bar": "met", "least_change_taken_as_resolved": "10%"}, "Young's modulus": {"bar": "missed, with an error in a change of 20%, against a bar of 13% and 44% for predicting no change", "least_change_taken_as_resolved": "22%"}, "refractive index": {"bar": "missed, with an error in a change of 11%, against a bar of 3.5% and 22% for predicting no change", "least_change_taken_as_resolved": "13%"}, "mean bond length": {"bar": "missed, with an error in a change of 2.7% among films, against a bar of 2% and 22% for predicting no change", "least_change_taken_as_resolved": "4%"}, "mean coordination number": {"bar": "missed, with an error in a change of 13% (15% among films), against a bar of 10% and 69% for predicting no change", "least_change_taken_as_resolved": "17%"}}, "failed": {"Tauc gap, between like materials": "an error in a change of 29%, against a bar of 9% and 24% for predicting no change"}}, "atoms_in_the_cell": {"As": 22, "Se": 78}, "density_g_per_cm3": 4.29, "youngs_modulus_gpa": 13.246, "mean_coordination": 2.2, "mean_bond_length_angstrom": 2.397, "formation_energy_ev_per_atom": 0.023, "bulk_modulus_gpa": 12.512, "shear_modulus_gpa": 5.004, "failures": [], "structure_from_the_learned_potential": {"cubic_cell_side_angstrom": 14.317, "positions_angstrom": {"As": [[0.324, 8.119, 4.407], [11.854, 6.854, 11.221], [12.129, 12.687, 7.838], [2.781, 7.954, 12.712], [13.744, 2.468, 7.408], [7.612, 8.369, 13.288], [8.9, 7.805, 9.397], [7.641, 13.214, 13.833], [13.189, 1.088, 11.338], [3.635, 1.356, 0.308], [1.665, 2.495, 10.24], [11.546, 10.525, 1.002], [5.441, 10.297, 0.327], [0.081, 8.723, 0.299], [8.827, 2.207, 13.703], [13.091, 1.859, 0.597], [10.03, 13.811, 11.347], [9.522, 7.954, 2.59], [9.866, 1.241, 5.832], [12.495, 12.024, 4.593], [10.345, 3.47, 8.744], [3.881, 0.205, 9.239]], "Se": [[6.876, 10.583, 4.732], [9.032, 9.32, 7.533], [1.663, 3.903, 1.365], [3.027, 11.867, 11.988], [1.395, 6.545, 5.964], [11.857, 1.565, 4.42], [0.371, 1.154, 13.25], [7.968, 1.617, 4.326], [14.17, 10.091, 12.587], [9.075, 3.546, 1.362], [3.87, 9.94, 8.927], [0.48, 2.093, 2.313], [9.099, 6.992, 4.75], [13.977, 12.911, 6.293], [2.475, 8.874, 0.632], [8.493, 2.36, 9.81], [12.808, 4.246, 6.014], [0.922, 12.104, 13.0], [4.941, 10.233, 3.371], [7.802, 11.23, 10.239], [7.059, 10.41, 8.155], [12.709, 8.729, 5.676], [5.875, 9.728, 12.29], [2.231, 11.311, 9.767], [12.016, 13.918, 3.148], [7.842, 13.788, 3.485], [9.648, 3.577, 6.417], [0.145, 4.002, 9.122], [2.359, 12.833, 2.371], [5.453, 4.134, 1.633], [0.896, 6.434, 12.287], [6.237, 14.172, 8.758], [10.857, 2.626, 12.533], [6.312, 8.168, 1.024], [5.909, 5.064, 5.178], [6.898, 6.485, 12.033], [3.663, 4.591, 11.908], [6.782, 7.268, 5.068], [6.838, 12.773, 5.455], [9.261, 0.225, 0.743], [5.9, 5.262, 9.008], [11.678, 7.047, 2.643], [7.195, 1.782, 7.888], [9.382, 12.774, 9.234], [11.349, 8.214, 0.095], [8.917, 5.217, 12.304], [13.94, 9.36, 7.673], [9.514, 5.585, 0.213], [9.321, 11.923, 12.688], [12.428, 10.506, 8.939], [4.218, 6.412, 7.8], [12.33, 13.171, 11.562], [0.619, 0.344, 9.781], [3.672, 6.013, 13.816], [3.847, 13.299, 0.596], [4.731, 1.149, 12.461], [3.678, 8.633, 4.5], [14.171, 5.36, 1.467], [5.522, 1.806, 1.753], [12.719, 4.17, 14.272], [10.601, 12.161, 6.055], [3.069, 7.686, 9.385], [3.517, 2.49, 8.668], [7.49, 11.402, 1.076], [5.609, 3.318, 12.287], [14.095, 7.375, 10.426], [2.79, 13.52, 7.332], [1.796, 9.838, 5.286], [3.853, 13.123, 4.166], [10.927, 8.919, 11.998], [0.646, 4.535, 5.069], [11.736, 1.511, 8.432], [3.205, 0.642, 5.484], [11.113, 6.988, 8.928], [4.268, 4.854, 3.524], [13.779, 10.355, 1.96], [8.017, 5.844, 8.243], [10.193, 10.353, 2.97]]}}, "structure_relaxed_by_dft": {"cubic_cell_side_angstrom": 14.458, "positions_angstrom": {"As": [[0.596, 8.274, 4.807], [12.209, 7.869, 11.365], [12.45, 13.145, 7.894], [2.929, 7.955, 13.225], [13.838, 2.526, 7.445], [7.479, 8.757, 13.191], [9.276, 7.741, 9.456], [8.024, 13.334, 14.014], [13.283, 1.354, 11.297], [3.585, 1.265, 0.403], [1.827, 2.538, 10.242], [11.7, 10.604, 1.843], [5.964, 10.76, 0.778], [0.128, 8.934, 0.694], [8.891, 2.245, 13.353], [13.031, 1.992, 0.451], [10.074, 14.03, 11.334], [9.266, 7.977, 2.761], [9.671, 1.199, 5.79], [12.638, 12.39, 4.659], [10.22, 3.425, 8.733], [3.944, 0.032, 9.171]], "Se": [[7.123, 10.352, 4.255], [9.688, 9.022, 7.43], [1.49, 3.806, 1.628], [2.63, 11.166, 12.074], [1.414, 6.639, 6.446], [11.607, 1.608, 4.337], [0.221, 1.34, 13.277], [7.715, 1.483, 4.353], [13.686, 10.278, 13.289], [8.617, 3.963, 0.636], [4.367, 9.727, 9.484], [0.153, 1.945, 2.273], [8.95, 6.479, 4.589], [14.135, 13.462, 6.193], [2.492, 9.377, 0.707], [8.333, 2.367, 9.762], [12.9, 4.337, 6.114], [0.699, 12.071, 12.95], [4.91, 9.849, 3.629], [8.139, 11.264, 9.841], [7.705, 10.241, 7.787], [13.045, 9.011, 5.968], [5.979, 10.653, 12.82], [2.55, 11.132, 9.629], [11.868, 14.073, 3.135], [7.951, 13.913, 3.209], [9.535, 3.529, 6.408], [0.188, 3.992, 9.175], [2.483, 12.844, 2.455], [5.329, 3.941, 1.811], [0.812, 6.763, 12.863], [6.272, 14.13, 8.525], [10.858, 2.884, 12.25], [6.359, 8.39, 0.86], [5.815, 4.725, 5.36], [6.327, 7.177, 11.825], [3.346, 4.614, 12.595], [6.626, 6.886, 4.908], [7.314, 12.517, 5.106], [9.559, 0.504, 0.496], [6.247, 5.089, 9.092], [11.188, 6.829, 1.914], [7.073, 1.715, 7.815], [9.504, 13.108, 9.112], [11.415, 8.614, 0.407], [8.214, 5.684, 11.775], [14.1, 8.832, 8.104], [9.272, 5.85, 13.857], [9.538, 12.075, 12.626], [13.52, 10.721, 9.341], [4.434, 6.236, 8.071], [12.4, 13.566, 11.544], [0.692, 0.431, 9.926], [3.516, 6.008, 0.065], [3.669, 13.33, 0.488], [4.467, 1.205, 12.581], [4.02, 9.246, 5.75], [14.157, 5.292, 1.759], [5.58, 1.615, 1.702], [12.888, 4.394, 14.414], [10.861, 12.394, 6.331], [3.458, 7.513, 9.76], [3.667, 2.352, 8.638], [8.263, 11.589, 1.197], [5.359, 3.37, 12.498], [0.044, 7.473, 10.736], [2.836, 13.525, 7.258], [1.905, 10.166, 5.632], [4.189, 13.057, 4.079], [11.562, 10.1, 10.514], [0.589, 4.799, 5.259], [11.786, 1.506, 8.401], [3.551, 0.406, 5.433], [11.395, 6.594, 9.49], [4.112, 4.389, 3.766], [14.064, 10.467, 2.511], [8.157, 6.051, 8.103], [10.612, 9.795, 3.816]]}}, "run_times": ["melt and quench on a learned NEP in LAMMPS, and an anneal on PET-MAD-S 1.6, 6 runs (100 atoms): 903 to 1,246 s each on 4 vCPUs (AMD EPYC).", "r²SCAN+rVV10 relaxation in VASP, 6 runs (100 atoms): 630 to 1,964 s each on 16 vCPUs (AMD EPYC, Intel Xeon).", "r²SCAN response to a field in VASP, 4 runs (100 atoms): 1,509 to 1,774 s each on 16 vCPUs (AMD EPYC).", "r²SCAN+rVV10 force constants in VASP, 4 runs (100 atoms): 351 to 627 s each on 16 vCPUs (AMD EPYC, Intel Xeon).", "r²SCAN+rVV10 elastic constants in VASP, 6 runs (100 atoms): 636 to 1,133 s each on 16 vCPUs (AMD EPYC).", "HSE06 levels in VASP, 4 runs (100 atoms): 142 to 315 s each on 16 vCPUs (AMD EPYC, Intel Xeon).", "r²SCAN optical spectrum in VASP, 4 runs (100 atoms): 361 to 543 s each on 16 vCPUs (AMD EPYC, Intel Xeon)."]}